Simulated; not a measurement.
{"formula": "AlGeP", "space_group": "P3m1", "property": "point defect", "of": {"defect": "C on P's site", "site": ["P", "1c", "2/3", "1/3", 0.4067]}, "method": {"name": "r²SCAN supercell at one k-point, searched from several starting structures in PBEsol, corrected for its size, and set against HSE06's band edges", "program": "VASP 6.6.1, with our DFT code for the band edges and the permittivity, and pydefect 0.10.1 for the correction", "known_error": "Twenty-four acceptors' levels were 0.26 eV from measured ones on average, and mostly too deep; formation energies were 0.5 eV off for Schottky and Frenkel pairs, nearly all in halides, and a like calculation of neutral oxygen vacancies was 0.8 eV off."}, "notes": ["Charges from +1 to −1 were calculated, in a supercell of 54 atoms whose images lie 11.8 Å apart. There, at one mean-value k-point, away from Γ, VASP relaxed eleven defect structures with PBEsol, and then, with r²SCAN, the best at each charge that the defect held. A relaxation stops, often at its first step in the second functional, once it is predicted to gain under 4 meV more in the first or 8 meV in the second, and that gain is counted. One that runs out of steps may have up to 50 meV left. The size correction (after Kumagai and Oba) uses a static permittivity of 11.3 to 11.4 by axis. Of two sites it is on the one that is lowest at a charge of −1, by 0.01 eV in PBEsol. Its other charges were started only there, and on another site its levels may differ.", "Only the nearest neighbours are listed, so longer bonds may be left out."], "caution": "Some of these results are doubtful; see the notes after them.", "values": {"host_band_gap_eV": 1.29, "stable_charges": [0, -1], "transition_levels": [{"charges": "0/-1", "above_valence_band_eV": 0.04, "below_conduction_band_eV": 1.25, "kind": "shallow acceptor"}], "formation_energy_with_fermi_level_at_valence_band_top_eV": {"0": 1.5, "-1": 1.53}, "formation_energy_with_fermi_level_in_mid_gap_eV": 0.89, "growth_for_these_energies": {"favours_the_defect": "most", "chemical_potentials_from_elements_at_0_K_eV": {"C": 0.0, "P": -1.11}, "in_equilibrium_with": ["the phases into which the crystal would decompose, in its place", "elemental C", "solid AlP from the Materials Project", "solid Al₄C₃ from the Materials Project"]}}, "structure": {"cell": {"a": 3.92, "c": 9.641}, "sites": [["Al", "1a", 0, 0, 0], ["Al", "1b", "1/3", "2/3", 0.3268], ["Ge", "1a", 0, 0, 0.7411], ["Ge", "1c", "2/3", "1/3", 0.6521], ["P", "1b", "1/3", "2/3", 0.0816], ["P", "1c", "2/3", "1/3", 0.4067]], "relaxed_in": "r²SCAN", "starting_structure": "a calculated one from the Alexandria database"}, "ground_state": {"method": "r²SCAN", "program": "our DFT code", "energy_above_hull_meV_per_atom": 63, "magnetic_order": "none"}, "notes_on_the_results": {"notes": ["Aligned by the mean electrostatic potential, HSE06's valence-band top lies 0.21 eV below r²SCAN's, and its conduction-band bottom 0.08 eV above r²SCAN's, whose gap is 1.00 eV with the supercell's settings. Unless it is said below, a deep level stays put while those edges move, so its depth changes by that edge's shift.", "The level (0/−1) is shallow: no deeper state of its hole was found by a search that began in PBEsol, and a hydrogen-like model with a calculated band mass of 0.37 free-electron masses binds it by roughly 0.039 eV.", "At a charge of −1, it has 3 Al at 2.03 Å and 1 Ge at 2.05 Å, where P had 1 Ge at 2.37 Å and 3 Al at 2.39 Å.", "These energies put the crystal 63 meV per atom above its competing phases of other formulas, so it is taken as level with them, which narrows the chemical potentials' range or fixes them.", "These numbers aren't settled, and are only for information. With the Fermi level at the valence-band top, the formation energy came out at 4.54 eV at a charge of +1.", "No growth is in equilibrium with so unstable a crystal. Its own atoms' chemical potentials are on average 0.06 eV higher than those that are used, and one element's may be many times that, which would shift the formation energies, but not the levels.", "The remaining notes are on the crystal's structure and ground state.", "At its size, the gap in r²SCAN is typically 20 to 40% too narrow, by our tests, and can be under half the real one."]}, "run_times": {"this_property": ["Our DFT code, r²SCAN single point (6 atoms, 72 k-points): 6 s on 4 vCPUs (AMD EPYC).", "Our DFT code, HSE06 single point (6 atoms, 144 k-points): 27 s on 16 vCPUs (AMD EPYC).", "Our DFT code, r²SCAN single point with band energies (6 atoms, 144 k-points, bands at 4 k-points): 5 s on 4 vCPUs (AMD EPYC).", "Our DFT code, r²SCAN DFPT Γ-point phonons, permittivity and Born charges with their ground state (6 atoms, 243 k-points, 1,125-point k-mesh for the density and further k-points of its own for the field's response): 39 s on 16 vCPUs (AMD EPYC).", "pydefect, finite-size charge corrections, 10 runs: 2 to 5 s each on 4 vCPUs, summing to 29 s.", "Its runs, timed or not, include those on the perfect crystal, and any on an element, but not those behind its hull of competing phases."]}}